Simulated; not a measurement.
{"material": "amorphous SiO₂/largely crystalline HfO₂ with an oxide layer of 75% Tc and 25% Be", "family": "dipole layers between amorphous silica and largely crystalline hafnia", "design": {"dopant": "Be", "codopant": "Tc", "share": 75}, "added_cations_1e14_per_cm2": {"Be": 1.81, "Tc": 5.44}, "method": "Learned potentials made this structure. NEP89 quenched the two films, and PET-MAD relaxed them, and then, with every mass set to 25 u, melted the middle of the stack at 5000 K, held it at 3200 K for 4.5 ps, cooled it to 1400 K in 9 ps and then to 100 K, and relaxed it. r²SCAN at 500 eV (PAW, Γ point, dipole correction) then relaxed it for up to 12 steps, towards 0.12 eV/Å. Atoms tagged 0 stayed where the potentials put them, and those tagged 2 moved as one body. The undoped stacks' and crystalline oxides' values were calculated beforehand in the DFT code, with the same PAW files. A threshold shift is the vacuum step of a blank, which is the same stack with a layer of HfO₂, less this stack's. In trials with Tc alone, no chain of bonds joined the silica to the hafnia in 8 of 11 cells. The shift of such a cell is that of two separate faces with the oxide between them, and not of a bonded gate stack.", "check_against_measurements": "This method missed its check: for six elements, differences between mean shifts were 0.32 V off, where 0.25 was allowed and predicting no change gives 0.44. That supports a large change's direction, and not its size. The other quantities are unchecked. No measured shift was compared for Be. No measured shift was compared for Tc.", "limits": "There is no silicon channel, gate metal or fixed charge, and the layer was put at the interface by hand. The potentials have no explicit long-range electrostatics. PET-MAD's energies favour large dipoles more than r²SCAN's do, so it probably exaggerates differences between layers. The slab's free faces can set its gap. The melt's height is fixed by an assumed volume for each oxide, which the added thickness mostly repeats.", "note": "This is one small glass. Its step scatters from glass to glass by 0.6 to 1.2 V, depending on the layer, so only the mean of many is a prediction. A state's shares are as the DFT code divides it among the atoms, and another division would give other shares.", "zero_of_the_shifts": "The blank only adds HfO₂ to HfO₂, which should shift nothing, yet its vacuum step lies 0.26 ± 0.05 V from that of the stack with no layer, for an unknown cause. So the zero of these shifts is unsure by about that much, and those from the blank were mostly more negative than the measured ones.", "left_out_of_the_mean_because": "the gap was under 0.2 eV", "r2SCAN": {"vacuum_step_hafnia_less_silica_eV": -3.528, "slab_gap_eV": 0.052, "highest_filled_state_shares": {"Si": 0.03, "O": 0.95, "Hf": 0.0, "Tc": 0.0, "Be": 0.02}, "lowest_empty_state_shares": {"Si": 0.0, "O": 0.49, "Hf": 0.02, "Tc": 0.49, "Be": 0.0}, "threshold_shift_V": 1.553, "largest_force_left_eV_per_angstrom": 0.849, "dopants": {"Be": {"effective_coordination_number": 2.3, "oxygen_bond_angstrom": 1.491, "share_of_its_oxygens_on_Si": 0.8, "share_of_its_oxygens_on_Hf": 0.0}, "Tc": {"effective_coordination_number": 3.93, "oxygen_bond_angstrom": 1.728, "share_of_its_oxygens_on_Si": 0.0, "share_of_its_oxygens_on_Hf": 0.56}}, "Si_O_Si_bridges": 46, "oxygens_on_one_Si": 4, "O_O_bonds": 0}, "structure_from_the_learned_potentials": {"cell_angstrom": [10.5, 10.5, 31.0], "elements": "Si Si O O O Si O Si Si O O Si O O Si O O O O O O Si O O Si Si Si Si O O O Si O O O O Si O Si O O O O O Si O O O Si O O Si O Si O O Si O O O Si O Si O O O O O Si O Si O O O O Hf O Hf O Hf O O Hf O Hf Hf O O Hf O O O Hf O Hf O Hf O O O Hf O Hf O Hf Hf O Hf O O O O O O O O O O O O Hf O O O O Hf Hf O O Hf O O O Hf Hf Hf O Hf O O Hf O O O O O Tc Be O O Tc O O O Tc O O Tc O Tc O O O O Be O O O O O O O Tc O O", "tags": "0110110001000111101101101011110110011101111111001001001110100000110001002121111122221222211212122111112211122121112121212212121212222122211122111111111111111111111111111111111", "positions_angstrom": [[5.265, 9.789, 6.102], [7.474, 5.829, 9.105], [0.217, 7.704, 14.906], [4.364, 3.748, 6.507], [8.585, 5.474, 10.243], [1.928, 5.668, 12.002], [2.082, 4.79, 7.157], [4.171, 7.804, 8.115], [0.012, 1.104, 6.829], [3.051, 9.671, 11.864], [4.382, 6.175, 7.835], [0.307, 8.926, 5.837], [2.952, 1.602, 7.312], [8.929, 1.532, 12.484], [9.215, 8.53, 11.1], [7.682, 3.754, 12.712], [6.487, 5.993, 12.183], [5.263, 8.869, 7.479], [9.772, 3.362, 11.002], [9.698, 10.062, 11.064], [6.665, 4.502, 8.628], [3.629, 8.286, 11.235], [1.802, 2.94, 9.03], [0.81, 10.486, 5.94], [10.088, 0.411, 12.386], [8.231, 9.89, 6.074], [9.679, 8.32, 13.835], [6.432, 7.347, 11.341], [2.868, 4.378, 11.799], [1.109, 0.961, 12.129], [0.596, 0.721, 8.327], [6.53, 4.769, 13.245], [1.493, 5.669, 13.544], [3.448, 6.298, 5.466], [4.139, 8.991, 5.176], [7.643, 8.402, 11.448], [2.61, 0.707, 11.546], [7.349, 2.522, 10.37], [2.056, 1.378, 8.645], [2.697, 7.061, 11.683], [9.508, 8.03, 9.612], [9.93, 9.946, 13.695], [6.416, 6.883, 9.762], [5.108, 3.926, 13.201], [10.037, 4.734, 10.204], [3.623, 1.879, 12.068], [1.498, 8.148, 5.046], [10.365, 4.466, 8.634], [8.389, 2.795, 11.633], [6.758, 9.815, 5.416], [2.825, 8.132, 7.257], [6.129, 3.246, 9.549], [8.307, 6.558, 7.927], [2.994, 7.885, 5.649], [3.809, 8.218, 9.62], [2.712, 0.671, 9.908], [4.151, 3.435, 11.967], [8.932, 0.849, 6.466], [10.008, 7.773, 12.3], [9.318, 9.075, 5.148], [3.603, 5.219, 6.727], [0.397, 2.699, 6.718], [4.455, 2.186, 7.113], [5.073, 0.924, 6.276], [5.032, 3.69, 10.63], [0.718, 5.549, 10.92], [5.297, 2.321, 8.512], [10.45, 8.149, 7.256], [1.056, 3.74, 7.827], [5.122, 8.142, 11.812], [9.045, 8.014, 8.085], [8.076, 9.159, 7.507], [1.988, 5.68, 25.894], [3.845, 0.507, 17.034], [8.984, 5.68, 25.891], [7.523, 3.444, 18.546], [9.144, 1.973, 18.047], [7.245, 0.708, 21.801], [1.962, 10.229, 22.175], [9.027, 8.484, 20.518], [8.977, 2.87, 25.95], [1.983, 0.429, 25.9], [0.235, 1.721, 25.528], [0.239, 0.468, 23.944], [5.227, 1.073, 18.364], [8.99, 9.559, 24.431], [8.989, 0.431, 25.902], [0.234, 3.194, 24.142], [3.736, 6.97, 25.526], [9.916, 6.918, 18.486], [3.885, 4.781, 20.35], [5.485, 8.12, 25.953], [7.342, 5.773, 21.679], [5.481, 0.429, 25.887], [5.27, 3.194, 20.844], [7.244, 0.462, 23.944], [1.987, 4.307, 24.423], [5.555, 1.745, 22.218], [8.731, 4.672, 17.375], [1.993, 4.922, 22.218], [2.363, 3.439, 19.954], [2.533, 8.173, 18.32], [8.981, 4.305, 24.424], [7.222, 5.716, 23.944], [0.016, 4.915, 21.527], [3.817, 5.979, 21.9], [9.413, 6.665, 21.431], [5.479, 4.31, 24.427], [1.988, 2.872, 25.951], [8.208, 7.834, 14.227], [1.986, 8.122, 25.952], [7.384, 7.299, 20.238], [4.483, 10.184, 19.989], [4.667, 6.701, 16.215], [7.24, 8.44, 24.141], [5.429, 4.581, 22.358], [5.481, 5.678, 25.905], [8.777, 4.403, 22.353], [3.724, 0.46, 23.939], [2.128, 0.901, 14.79], [5.487, 9.551, 24.423], [5.478, 2.87, 25.951], [1.321, 2.38, 18.417], [3.737, 8.436, 24.134], [8.851, 1.77, 22.043], [3.731, 1.72, 25.52], [0.112, 0.988, 21.902], [3.733, 3.184, 24.126], [1.074, 5.098, 19.702], [7.235, 6.969, 25.528], [0.239, 8.44, 24.131], [0.24, 5.717, 23.939], [7.228, 3.19, 24.132], [3.837, 0.491, 21.857], [0.239, 6.974, 25.522], [1.988, 9.558, 24.425], [3.74, 5.713, 23.942], [5.682, 8.486, 20.531], [5.594, 7.013, 21.926], [0.674, 8.348, 20.253], [7.231, 1.723, 25.522], [8.991, 8.12, 25.954], [6.887, 5.418, 14.663], [0.747, 2.759, 21.147], [3.344, 7.924, 20.983], [6.522, 2.153, 17.409], [7.599, 9.02, 17.145], [1.116, 6.668, 14.489], [2.834, 8.813, 15.442], [7.997, 10.075, 15.928], [2.264, 8.869, 19.812], [6.786, 4.489, 20.203], [9.156, 9.647, 22.201], [7.31, 9.736, 20.421], [0.095, 1.129, 18.435], [2.041, 0.053, 19.492], [6.056, 4.799, 17.71], [3.364, 10.419, 15.381], [6.147, 9.587, 17.936], [4.736, 5.934, 17.697], [0.816, 4.976, 17.076], [8.831, 9.105, 18.361], [3.291, 5.063, 17.85], [0.388, 0.073, 17.188], [7.49, 6.753, 14.972], [6.687, 1.903, 19.952], [10.102, 0.296, 19.959], [3.294, 2.341, 21.386], [5.481, 9.686, 22.298], [4.699, 0.012, 14.366], [9.356, 4.217, 19.67], [7.368, 7.394, 16.58], [10.169, 5.261, 18.273], [4.985, 7.164, 18.951], [4.163, 2.585, 19.092]]}, "structure_after_r2SCAN": {"cell_angstrom": [10.5, 10.5, 31.0], "elements": "Si Si O O O Si O Si Si O O Si O O Si O O O O O O Si O O Si Si Si Si O O O Si O O O O Si O Si O O O O O Si O O O Si O O Si O Si O O Si O O O Si O Si O O O O O Si O Si O O O O Hf O Hf O Hf O O Hf O Hf Hf O O Hf O O O Hf O Hf O Hf O O O Hf O Hf O Hf Hf O Hf O O O O O O O O O O O O Hf O O O O Hf Hf O O Hf O O O Hf Hf Hf O Hf O O Hf O O O O O Tc Be O O Tc O O O Tc O O Tc O Tc O O O O Be O O O O O O O Tc O O", "tags": "0110110001000111101101101011110110011101111111001001001110100000110001002121111122221222211212122111112211122121112121212212121212222122211122111111111111111111111111111111111", "positions_angstrom": [[5.265, 9.789, 6.102], [7.491, 5.819, 9.107], [0.522, 7.93, 14.878], [4.364, 3.748, 6.507], [8.591, 5.444, 10.251], [1.95, 5.671, 12.022], [2.082, 4.79, 7.157], [4.171, 7.804, 8.115], [0.012, 1.104, 6.829], [3.059, 9.647, 11.868], [4.382, 6.175, 7.835], [0.307, 8.926, 5.837], [2.952, 1.602, 7.312], [8.917, 1.5, 12.448], [9.229, 8.478, 11.142], [7.673, 3.707, 12.597], [6.419, 5.966, 12.216], [5.263, 8.869, 7.479], [9.795, 3.309, 10.958], [9.725, 10.005, 11.09], [6.665, 4.502, 8.628], [3.652, 8.283, 11.212], [1.798, 2.938, 9.036], [0.81, 10.486, 5.94], [10.069, 0.376, 12.405], [8.231, 9.89, 6.074], [9.793, 8.308, 13.905], [6.436, 7.314, 11.361], [2.866, 4.354, 11.826], [1.108, 0.91, 12.209], [0.596, 0.721, 8.327], [6.527, 4.676, 13.187], [1.62, 5.812, 13.593], [3.448, 6.298, 5.466], [4.139, 8.991, 5.176], [7.675, 8.322, 11.557], [2.591, 0.679, 11.561], [7.368, 2.466, 10.296], [2.056, 1.378, 8.645], [2.728, 7.043, 11.618], [9.474, 8.006, 9.635], [9.823, 9.948, 13.73], [6.44, 6.873, 9.784], [5.107, 3.84, 13.215], [10.052, 4.712, 10.208], [3.611, 1.845, 12.093], [1.498, 8.148, 5.046], [10.365, 4.466, 8.634], [8.404, 2.737, 11.55], [6.758, 9.815, 5.416], [2.825, 8.132, 7.257], [6.137, 3.234, 9.534], [8.307, 6.558, 7.927], [2.994, 7.885, 5.649], [3.833, 8.253, 9.609], [2.673, 0.668, 9.93], [4.145, 3.396, 11.965], [8.932, 0.849, 6.466], [10.035, 7.755, 12.359], [9.318, 9.075, 5.148], [3.603, 5.219, 6.727], [0.397, 2.699, 6.718], [4.455, 2.186, 7.113], [5.073, 0.924, 6.276], [5.056, 3.664, 10.649], [0.708, 5.518, 10.98], [5.297, 2.321, 8.512], [10.45, 8.149, 7.256], [1.056, 3.74, 7.827], [5.137, 8.143, 11.814], [9.045, 8.014, 8.085], [8.076, 9.159, 7.507], [1.489, 4.264, 26.507], [3.517, -0.717, 17.334], [8.485, 4.264, 26.504], [7.189, 2.229, 19.166], [8.691, 0.586, 18.903], [6.785, -0.73, 22.388], [1.481, 8.818, 22.782], [8.549, 7.104, 21.064], [8.478, 1.455, 26.563], [1.484, -0.986, 26.513], [-0.264, 0.306, 26.141], [-0.26, -0.948, 24.558], [4.847, -0.041, 18.732], [8.491, 8.143, 25.044], [8.49, -0.984, 26.515], [-0.265, 1.779, 24.755], [3.237, 5.554, 26.139], [9.391, 5.56, 19.206], [3.4, 3.379, 20.94], [4.986, 6.704, 26.566], [6.822, 4.357, 22.328], [4.982, -0.986, 26.5], [4.798, 1.797, 21.399], [6.744, -0.953, 24.557], [1.488, 2.892, 25.036], [5.112, 0.33, 22.754], [8.612, 3.164, 17.93], [1.494, 3.443, 22.823], [1.878, 2.015, 20.63], [2.078, 6.899, 18.87], [8.482, 2.89, 25.038], [6.723, 4.3, 24.557], [-0.486, 3.618, 22.141], [3.285, 4.561, 22.482], [9.034, 5.347, 22.046], [4.98, 2.894, 25.04], [1.489, 1.456, 26.564], [8.431, 7.688, 14.494], [1.487, 6.706, 26.565], [6.92, 5.894, 20.96], [3.729, 8.59, 20.675], [4.638, 5.642, 16.597], [6.741, 7.025, 24.754], [4.96, 3.156, 22.957], [4.982, 4.262, 26.518], [8.296, 3.028, 22.959], [3.225, -0.955, 24.552], [2.579, -0.141, 14.704], [4.988, 8.136, 25.036], [4.979, 1.454, 26.564], [0.859, 1.107, 18.984], [3.238, 7.021, 24.747], [8.348, 0.372, 22.627], [3.232, 0.305, 26.133], [-0.394, -0.46, 22.52], [3.234, 1.768, 24.739], [0.689, 3.747, 20.347], [6.736, 5.554, 26.141], [-0.26, 7.025, 24.744], [-0.259, 4.302, 24.552], [6.729, 1.774, 24.745], [3.352, -0.892, 22.487], [-0.26, 5.558, 26.135], [1.488, 8.142, 25.038], [3.241, 4.298, 24.556], [5.175, 7.059, 21.199], [5.076, 5.585, 22.562], [0.311, 7.041, 20.879], [6.732, 0.308, 26.135], [8.492, 6.704, 26.567], [6.974, 5.239, 14.622], [0.256, 1.236, 21.664], [2.84, 6.393, 21.496], [6.023, 1.205, 17.89], [7.409, 8.163, 17.589], [1.582, 6.996, 14.451], [3.131, 7.686, 15.255], [8.035, 9.396, 16.682], [1.872, 7.576, 20.367], [6.305, 3.112, 20.806], [8.612, 8.247, 22.806], [6.778, 8.335, 20.963], [-0.296, -0.207, 19.184], [1.474, -1.234, 20.041], [6.128, 3.901, 18.247], [3.578, 9.319, 15.559], [5.868, 8.642, 18.273], [4.684, 4.876, 18.072], [0.636, 3.915, 17.803], [8.434, 7.796, 18.949], [3.329, 3.901, 18.199], [-0.092, -1.171, 17.862], [7.642, 6.52, 14.938], [6.168, 0.526, 20.408], [9.619, -1.19, 20.612], [2.85, 0.957, 22.025], [5.001, 8.3, 22.915], [5.174, -0.975, 15.097], [8.923, 2.988, 20.33], [7.242, 6.766, 16.602], [9.873, 3.955, 18.897], [4.709, 6.109, 19.369], [3.621, 1.2, 19.686]]}, "run_times": ["melt and quench of 2 cells with the learned potential PET-MAD, 64 runs (175 atoms): 2,237 to 7,540 s each on 4 vCPUs (AMD EPYC, Intel Xeon).", "r²SCAN relaxation, 126 runs (175 atoms): 213 to 1,659 s each on 16 vCPUs (AMD EPYC, Intel Xeon).", "HSE06 single point, 3 runs (175 atoms): 982 to 1,616 s each on 16 vCPUs (AMD EPYC, Intel Xeon)."]}